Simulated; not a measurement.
{"formula": "AsS2", "space_group": "P-1", "property": "band gap under pressure", "method": {"name": "r²SCAN+rVV10, from cells of slightly less and more volume with the shape and atoms relaxed, at 0 K", "program": "dft", "known_error": "In our tests of r²SCAN on nine mostly stiff crystals without moments, the gap's dE/d ln V was on average 1.0 eV from the measured one and its dE/dP 7 meV per GPa, though a soft crystal's error per GPa can be many times that."}, "notes": ["Its molecules, chains or layers are only weakly bound to one another, so the modulus, and any slope per GPa, is rough.", "The remaining notes are on the crystal's structure and ground state.", "The gap in r²SCAN+rVV10 is typically 20 to 30% too narrow, by our tests."], "caution": "Some of these results are doubtful; see the notes after them.", "structure": {"cell": {"a": 3.878, "b": 5.65, "c": 7.351, "alpha": 68.69, "beta": 75.16, "gamma": 83.05}, "sites": [["As", "2i", 0.2328, 0.427, 0.2235], ["S", "2i", 0.2674, 0.7641, 0.9393], ["S", "2i", 0.4727, 0.3548, 0.6394]], "relaxed_in": "r²SCAN+rVV10", "starting_structure": "a calculated one from the Alexandria database"}, "values": {"gap_slope_with_pressure_meV_per_GPa": -71.9, "gap_slope_with_log_volume_eV": 0.95, "least_direct_gap_slope_with_log_volume_eV": 0.96, "hydrostatic_bulk_modulus_GPa": 13.3}, "ground_state": {"method": "r²SCAN+rVV10", "program": "dft", "energy_above_hull_meV_per_atom": 78, "band_gap_eV": 1.69, "magnetic_order": "none"}, "notes_on_the_results": {"notes": ["With 2% less and more volume (steps of 0.02 in ln V), and the shape and atoms relaxed, the pressure changes by +0.29 and −0.25 GPa, which is a bulk modulus of 13.3 GPa. Each 1% of volume changes a by 0.38%, b by 0.56% and c by 0.09%, and the angles too.", "The r²SCAN+rVV10 gap changes by −18 meV when squeezed and by +20 meV when stretched, so dE/d ln V is 0.95 eV and dE/dP is −71.9 meV per GPa.", "The least direct gap changes by −19 meV when squeezed and by +20 meV when stretched, so its dE/d ln V is 0.96 eV and its dE/dP is −72.1 meV per GPa.", "A slope of under 1 eV in the volume is within the method's error, so even its sign is unsure.", "The remaining notes are on the crystal's structure and ground state.", "Another structure of this formula, one from OQMD in space group C2, whose strongest bonds, judged by their lengths, form layers, lies 62 meV per atom below the crystal.", "Another structure of this formula, one from the Materials Project in space group P2_1, lies 59 meV per atom below the crystal."]}, "run_times": {"this_property": ["r²SCAN+rVV10 relaxation in a fixed cell, 11 runs (6 atoms, 300 k-points): from 7 s (1 step) to 22 s (6 steps) on 16 vCPUs (AMD EPYC), summing to 2.8 min.", "r²SCAN+rVV10 single point with band energies, 3 runs (6 atoms, 72 k-points, bands at 118 k-points): 11 to 12 s each on 4 vCPUs (AMD EPYC), summing to 35 s.", "Together these used 47 vCPU-minutes."]}}